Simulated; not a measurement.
{"formula": "K3Pu3TeS8", "space_group": "R-3m", "property": "relaxed structure and formation energy", "method": {"name": "r²SCAN+rVV10", "program": "dft", "known_error": "On compounds of Pa to Cm in our tests, with or without rVV10, it missed over 50 measured formation enthalpies by 0.07 to 0.08 eV per atom and 147 volumes by 2.2% on average."}, "notes": ["A learned potential took the relaxation's first steps, and DFT finished it. No distortion of lower symmetry was looked for, except any that an order of spins or orbitals brings, so the crystal may be unstable against one.", "The values with spin–orbit coupling rest on a further run, with no atom moved and the spins started along c. All the others leave it out. With Pa to Cm we haven't tested the coupling's effect on the formation energy against measurement, and it can differ much between functionals and between programs.", "The hull is built from a list of measured and predicted phases of these elements, in the same method. Most of those were relaxed by a learned potential and then loosely by DFT, which in a few left the potential's cell as it was.", "In our tests the cohesive energies of Th to Cm missed by up to 1 eV per atom.", "The density takes Pu's mass number as 244.", "A label such as S1 counts that element's sites, in the structure's order.", "Our list of phases has no other structure of this formula, so none was compared.", "A partly filled 5f shell has several states in r²SCAN, and a calculation can end in one that is up to 0.1 eV per atom above the lowest, with another gap and another ranking of the magnetic orders.", "The moments on plutonium are the spins alone, without the orbital moment, which opposes the spin and is usually as large or larger. The real moments on plutonium, and their order, may be quite different, or they may vanish. With five 5f electrons plutonium's real moment is about 1 μB at most, and with six it is zero, so a larger spin here doesn't mean a larger real moment.", "Plutonium has no stable isotope, so this crystal is radioactive.", "With spin–orbit coupling a gap in r²SCAN+rVV10 is usually too narrow, so it needn't be nearer the real one than the gap without.", "r²SCAN+rVV10 can choose the wrong magnetic order, or give one to a crystal that really has none."], "caution": "Some of these results are doubtful; see the notes after them.", "values": {"formation_energy_eV_per_atom": -1.57, "energy_above_hull_meV_per_atom": 43, "cohesive_energy_eV_per_atom": 4.3, "band_gap_eV": 0.77, "gap_is_direct": true, "least_direct_gap_eV": 0.77, "density_g_per_cm3": 4.86, "volume_Å3_per_atom": 28.09, "magnetic_order": "ferromagnetic", "kind_of_order_is_decided_in_this_method": false, "net_moment_μB_per_formula_unit": 15.0, "formation_energy_with_spin_orbit_eV_per_atom": -1.553, "band_gap_with_spin_orbit_eV": 0.55, "dimensions_of_bonding": 3, "is_polar": false, "nearest_neighbours_Å": {"Te–S": 2.69, "Pu–S": 2.8, "K–S": 3.19}, "neighbours": {"K": "6 S at 3.19 Å [KS₆ octahedron, angles 76 to 104°]", "Pu": "6 S (2 at 2.80 and 4 at 2.81 Å) [PuS₆ octahedron, angles 82 to 98°]", "Te": "6 S at 2.69 Å [TeS₆ octahedron, angles 86 to 94°]", "S1": "3 Pu at 2.80 Å and 3 K at 3.19 Å", "S2": "1 Te at 2.69 Å, 2 Pu at 2.81 Å and 2 K at 3.19 Å"}, "lowest_mixture_of_other_formulas": [{"formula": "KPu2S6", "space_group": "Immm", "share_of_atoms": 0.4, "formation_energy_eV_per_atom": -1.563, "structure_is_by_analogy": true}, {"formula": "K2PuS3", "space_group": "C2/m", "share_of_atoms": 0.267, "formation_energy_eV_per_atom": -1.732, "structure_is_from": "Alexandria"}, {"formula": "KPuS2", "space_group": "R-3m", "share_of_atoms": 0.267, "formation_energy_eV_per_atom": -1.972, "structure_is_by_analogy": true}, {"formula": "Te", "share_of_atoms": 0.067}], "energy_above_that_mixture_meV_per_atom": 43}, "structure": {"cell": {"a": 8.156, "c": 21.945}, "sites": [["K", "9d", 0.5, 0, 0.5], ["Pu", "9e", 0.5, 0, 0], ["Te", "3a", 0, 0, 0], ["S", "6c", 0, 0, 0.2646], ["S", "18h", 0.1601, 0.8399, 0.0661]], "relaxed_in": "r²SCAN+rVV10", "before_relaxation": {"source": "a calculated one from the Alexandria database", "space_group": "R-3m", "cell": {"a": 8.155, "c": 22.24}, "sites": [["K", "9d", 0.5, 0, 0.5], ["Pu", "9e", 0.5, 0, 0], ["Te", "3a", 0, 0, 0], ["S", "6c", 0, 0, 0.2675], ["S", "18h", 0.162, 0.838, 0.0647]]}}, "notes_on_the_results": {"notes": ["Through its 6 S, Pu shares edges with 4 Pu and 2 Te. Through its 6 S, Te shares edges with 6 Pu. That count leaves out K.", "The formation energy is relative to bcc K, distorted δ-Pu (not its usual form, antiferromagnetic in r²SCAN+rVV10, unlike the real metal), trigonal Te and orthorhombic S₈.", "The magnetic order is undecided, since the lowest states are too close to rank with confidence.", "The band gap is direct, at a point near k = (0.37, 0, 0.2). Both edges of the gap belong to the majority spin. The valence bands are as high at Γ, to within 0.01 eV. r²SCAN puts the filled 5f levels of plutonium too high and the empty ones too low, so the real gap may be much wider than r²SCAN's. Here k is in the reciprocal axes of the conventional cell.", "Spin–orbit coupling changes the gap by at most a third, and on average narrows the direct gaps by under a third of the least one, so the bands are taken not to be inverted by it."]}, "run_times": {"relaxation_and_ground_state": ["The learned potential PET-OMat, first guess at the structure, which DFT may not use (15 atoms): 14 s on 4 vCPUs (Intel Xeon).", "r²SCAN+rVV10 single point, 3 runs (15 atoms, spin-polarised): from 66 s (3×3×3 k-mesh, light settings) to 1.8 min (25 k-points) on 4 vCPUs (Intel Xeon), summing to 4.2 min.", "r²SCAN+rVV10 single point, 10 runs (spin-polarised): from 18 s (15 atoms, 4×4×4 k-mesh, light settings) to 2.7 min (60 atoms, 16 k-points, light settings) on 16 vCPUs, summing to 13 min.", "r²SCAN+rVV10 relaxation (15 atoms, 4×4×4 k-mesh, spin-polarised, 6 steps): 3.0 min on 16 vCPUs (Intel Xeon).", "r²SCAN+rVV10 single point with band energies, 3 runs (15 atoms, spin-polarised): from 29 s (98 k-points, bands at 46 k-points) to 34 s (98 k-points, bands at 52 k-points) on 16 vCPUs, summing to 95 s.", "r²SCAN+rVV10+SOC single point with band energies, 2 runs (15 atoms, 3×3×3 k-mesh): 3.6 min (bands at 16 k-points) and 10 min (with a search for the band edges over many further k-points) on 16 vCPUs (Intel Xeon).", "Together these used 8.5 vCPU-hours."]}}